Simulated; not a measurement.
{"formula": "MgIn2TiO6", "space_group": "R3", "property": "lattice thermal conductivity", "of": {"temperature_K": 300}, "method": {"name": "the phonons' Boltzmann equation with three-phonon, four-phonon and isotope scattering, and wave-like tunnelling between branches, on forces from r²SCAN", "program": "The DFT code, phono3py 4.13 and FourPhonon 1.3, with our own scripts for the force constants", "known_error": "In our test of r²SCAN near 300 K on 44 crystals that are bonded in three dimensions, it lay typically 13% above single crystals' measured values and 50% above polycrystals', and one in ten was off by a factor of 2."}, "notes": ["The crystal is taken as perfectly ordered, and any mixing of its elements on one kind of site, as in a solid solution, would usually lower the conductivity, and greatly if their masses differ widely.", "The conductivity is a mean over directions, for the perfect lattice as it is at 0 K, whether or not that survives to this temperature.", "The force constants were fitted to the forces in 142 randomly displaced supercells, with Born charges found by perturbation theory with r²SCAN.", "The strongest bonds set the cubic forces' share, which says little of a loosely held atom.", "The carriers' medians are weighted by the heat that each mode carries, and that of the free path needn't be the product of the other two. These medians follow whichever modes still carry the heat, so more scattering can raise them.", "Branches are counted from the lowest at each wavevector.", "The phonons' mesh has 1,089 wavevectors, and a listed mode's share of the heat is that of all its equivalent wavevectors together. The modes nearest Γ also stand for the longer waves that the mesh misses, so their shares, and those of the lowest frequencies, depend on the mesh.", "Tunnelling between branches is in the conductivity, and is left out of the shares of the heat and of the medians.", "An element's sites are numbered in the order in which the structure lists them.", "Wavevectors q are in the reciprocal axes of the conventional cell.", "The remaining notes are on the crystal's structure and ground state.", "In a wide-gap oxide of Ti, V, Nb, Ta, Mo or W, the gap in r²SCAN is typically 0 to 15% below the measured edge of absorption, by our tests."], "structure": {"cell": {"a": 5.292, "c": 14.084}, "sites": [["Mg", "3a", 0, 0, 0], ["In", "3a", 0, 0, 0.2188], ["In", "3a", 0, 0, 0.7144], ["Ti", "3a", 0, 0, 0.502], ["O", "9b", 0.0045, 0.3776, 0.772], ["O", "9b", 0.0237, 0.7215, 0.6011]], "relaxed_in": "r²SCAN", "starting_structure": "a calculated one from the Alexandria database"}, "values": {"conductivity_W_per_m_K": 8.3, "conductivity_by_axis_W_per_m_K": {"a": 8.5, "b": 8.5, "c": 7.9}, "isotopically_pure_conductivity_W_per_m_K": 8.3, "conductivity_in_100_nm_grains_W_per_m_K": 4.5, "conductivity_by_axis_within_one_100_nm_grain_W_per_m_K": {"a": 4.6, "b": 4.6, "c": 4.4}, "frequency_below_which_heat_is_carried_in_100_nm_grains_cm-1": {"50%": 81, "90%": 158}, "percent_of_heat_by_the_lowest_three_branches_in_100_nm_grains": 84, "lattice_thermal_diffusivity_mm2_per_s": 3.0, "isochoric_heat_capacity_MJ_per_m3_K": 2.8, "heat_carriers": {"median_free_path_nm": 81, "median_speed_km_per_s": 3.5, "median_lifetime_ps": 19, "percent_of_heat_capacity_that_carries_half_the_heat": 0.43}, "frequency_below_which_heat_is_carried_cm-1": {"50%": 66, "90%": 115}, "percent_of_heat_by_frequency_cm-1": {"0 to 40": 19, "40 to 60": 26, "60 to 80": 19, "80 to 100": 20, "100 to 120": 7, "120 to 140": 2, "140 to 160": 2, "160 to 180": 1, "over 180": 4}, "percent_of_heat_by_branch": {"1": 22, "2": 37, "3": 32, "4": 1, "5": 1, "6": 2, "7 to 30": 4}, "modes_that_carry_the_most_heat": [{"branch": 3, "at": "q = (1/11, 0, 0)", "equivalent_wavevectors": 6, "frequency_cm-1": 48, "speed_km_per_s": 7.1, "lifetime_ps": 50, "percent_of_heat": 10.0}, {"branch": 2, "at": "q = (1/11, 0, 0)", "equivalent_wavevectors": 6, "frequency_cm-1": 25, "speed_km_per_s": 3.8, "lifetime_ps": 80, "percent_of_heat": 4.7}, {"branch": 3, "at": "q = (0, 0, 1/3)", "equivalent_wavevectors": 2, "frequency_cm-1": 51, "speed_km_per_s": 6.1, "lifetime_ps": 62, "percent_of_heat": 4.5}, {"branch": 2, "at": "q = (1/11, 0, 1/3)", "equivalent_wavevectors": 6, "frequency_cm-1": 39, "speed_km_per_s": 3.6, "lifetime_ps": 70, "percent_of_heat": 3.8}, {"branch": 1, "at": "q = (0, 1/11, 1/3)", "equivalent_wavevectors": 6, "frequency_cm-1": 38, "speed_km_per_s": 3.6, "lifetime_ps": 59, "percent_of_heat": 3.3}, {"branch": 3, "at": "q = (1/11, 0, 1/3)", "equivalent_wavevectors": 6, "frequency_cm-1": 69, "speed_km_per_s": 6.3, "lifetime_ps": 19, "percent_of_heat": 3.1}, {"branch": 1, "at": "q = (1/11, 0, 0)", "equivalent_wavevectors": 6, "frequency_cm-1": 24, "speed_km_per_s": 3.6, "lifetime_ps": 50, "percent_of_heat": 2.6}, {"branch": 2, "at": "q = (1/11, 1/11, 0)", "equivalent_wavevectors": 6, "frequency_cm-1": 45, "speed_km_per_s": 3.7, "lifetime_ps": 56, "percent_of_heat": 2.5}], "heat_capacity_weighted_anharmonic_linewidth_percent_of_frequency": 2.1, "cubic_forces_at_classical_thermal_displacements_percent_of_harmonic": 15, "four_phonon_percent_of_heat_carrying_phonons_scattering": 5, "tunnelling_percent_of_conductivity": 4}, "ground_state": {"method": "r²SCAN", "program": "dft", "energy_above_hull_meV_per_atom": 54, "magnetic_order": "none"}, "notes_on_the_results": {"notes": ["The conductivity would be 5% higher without four-phonon scattering, and unchanged in the relaxation-time approximation.", "Our own correction for the longest sound waves, which phono3py's mesh samples poorly, gives 16% of the conductivity.", "The grains' walls are taken to scatter every phonon. The conductivity in grains includes 0.36 W/(m K) of tunnelling, which was calculated again with the walls' scattering added to the modes' widths. The values by axis within one grain include tunnelling.", "Tunnelling isn't calculated again for the mean values without four-phonon scattering and with one isotope of each element, but is held at 0.36 W/(m K).", "By the fitted force constants, the lowest optical mode at Γ is 137 cm⁻¹, moving the atoms mostly along c, with 85% of its kinetic energy on In (59% on In1 and 26% on In2) and 12% on Ti; and the lowest mode of the waves that double the cell, at q = (0, 1/2, 1), is 97 cm⁻¹, with 76% of its kinetic energy on In (47% on In1 and 29% on In2) and 11% on O. A mode can be low because its atoms are heavy, so these shares needn't show which atom is held most loosely.", "A separate calculation of its harmonic spectrum, by frozen waves, found no imaginary mode at its own wavevectors."]}, "run_times": {"this_property": ["Drawing of randomly displaced supercells: 2 s on 4 vCPUs (AMD EPYC).", "r²SCAN single point, 144 runs: from 10 s (30 atoms, 12 k-points) to 35 s (50 atoms, 9 k-points) on 4 vCPUs (Intel Xeon), summing to 46 min.", "r²SCAN single point, 2 runs (50 atoms, 12 k-points): 9 to 11 s each on 16 vCPUs (Intel Xeon).", "r²SCAN DFPT permittivity and Born charges with their ground state (10 atoms, 98 k-points, further k-points of its own for the field's response): 5 s on 16 vCPUs (AMD EPYC).", "phono3py and FourPhonon, phonon Boltzmann transport with three-phonon scattering and randomly sampled four-phonon processes, after a fit of force constants to given forces (10 atoms, 1,089 three-phonon q-points): 3.9 min on 16 vCPUs (Intel Xeon).", "Together these used 4.2 vCPU-hours."]}}